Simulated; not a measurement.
{"formula": "CuAg5", "space_group": "P4/mmm", "property": "surface energy and work function", "of": {"face": "(1 0 0)", "terminations": ["CuAg2, with 3 Ag at 1.44 Å beneath it as cut", "3 Ag, with CuAg2 at 1.44 Å beneath it as cut"]}, "method": {"name": "r²SCAN on a slab", "program": "dft", "known_error": "In our r²SCAN tests, work functions were 0.2 eV too low on average and up to 0.7 (37 faces of 16 crystals), and five elements' mean surface energies within 21% of measurement; compounds' are untested."}, "notes": ["The surface stress is rough: in our test on one face of a metal, it went from 0.8 to 1.9 N/m with the mesh and the thickness.", "The cut breaks 38.1 Ag–Ag (2.87 to 2.92 Å), 11.7 Cu–Ag (2.69 Å) and 2.9 Cu–Cu (2.87 Å) bonds per nm², for the two new faces together.", "The slab's two sides differ, so its energy and stress are their means, and any pair of numbers is in the order of the terminations.", "The slab is bare and stoichiometric. A learned potential (PET-OMat) chose its cut and starting positions, from which r²SCAN relaxed it, with its middle held. A reconstruction may have been missed, and no other thickness was tried."], "structure": {"cell": {"a": 2.873, "c": 11.868}, "sites": [["Cu", "1a", 0, 0, 0], ["Ag", "1d", 0.5, 0.5, 0.5], ["Ag", "2g", 0, 0, 0.3243], ["Ag", "2h", 0.5, 0.5, 0.1481]], "relaxed_in": "r²SCAN", "starting_structure": "a calculated one from the Open Quantum Materials Database", "slab": {"atoms": 30, "thickness_A": 14.4, "surface_cell": {"a": 2.87, "b": 11.87, "gamma": 90.0}}}, "values": {"mean_surface_energy_J_per_m2": 1.13, "work_function_eV": [4.17, 4.21], "mean_tensile_surface_stress_averaged_over_directions_N_per_m": 0.9, "outer_atoms_move_out_from_slab_middle_A": [{"Cu": -0.34, "Ag": -0.04}, {"Ag": -0.07}]}, "ground_state": {"method": "r²SCAN", "program": "dft", "energy_above_hull_meV_per_atom": 44, "magnetic_order": "none"}, "notes_on_the_results": {"notes": ["Another cut of this face gives 1.11 J/m²."]}, "run_times": {"this_property": ["The learned potential PET-OMat, first guess at the structure, which DFT may not use (6 atoms): 11 s on 4 vCPUs (AMD EPYC).", "The learned potential PET-OMat, screening and relaxations of candidate slabs, 3 runs (at most 112 atoms): from 33 s (1 face) to 4.9 min (14 faces) on 16 vCPUs (AMD EPYC), summing to 7.5 min.", "r²SCAN relaxation in a fixed cell, 3 runs (cell with vacuum, 4 steps): from 52 s (30 atoms, 39 k-points) to 3.6 min (60 atoms, 26 k-points) on 16 vCPUs (Intel Xeon), summing to 5.7 min.", "r²SCAN relaxation in a fixed cell, 2 runs (6 atoms, 169 k-points, cell with vacuum, 4 steps): 21 to 22 s each on 4 vCPUs (Intel Xeon).", "r²SCAN single point, 4 runs: from 38 s (12 atoms, 1,311 k-points) to 3.1 min (60 atoms, 57 k-points, cell with vacuum) on 16 vCPUs (Intel Xeon), summing to 5.9 min.", "r²SCAN single point, 5 runs (6 atoms): from 38 s (361 k-points, cell with vacuum) to 72 s (2,128 k-points) on 4 vCPUs (Intel Xeon), summing to 4.1 min.", "Together these used 5.4 vCPU-hours.", "These runs were for 5 cuts of its faces together."]}}